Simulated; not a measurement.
{"formula": "Pt2Al", "space_group": "Pnma", "property": "surface energy and work function", "of": {"face": "(0 0 1)", "termination": "Pt, with Al at 0.28 Å beneath it as cut"}, "method": {"name": "r²SCAN on a slab", "program": "dft", "known_error": "In our r²SCAN tests, work functions were 0.2 eV too low on average and up to 0.7 (37 faces of 16 crystals), and five elements' mean surface energies within 21% of measurement; compounds' are untested."}, "notes": ["The surface stress is rough: in our test on one face of a metal, it went from 0.8 to 1.9 N/m with the mesh and the thickness.", "The cut breaks 27.2 Pt–Al (2.59 to 2.60 Å) and 27.2 Pt–Pt (2.88 to 3.04 Å) bonds per nm², for the two new faces together.", "The slab is bare and stoichiometric. A learned potential (PET-OMat) chose its cut and starting positions, from which r²SCAN relaxed it. A reconstruction may have been missed, and no other thickness was tried.", "The values leave out spin–orbit coupling."], "structure": {"cell": {"a": 5.419, "b": 4.07, "c": 7.94}, "sites": [["Pt", "4c", 0.0455, 0.25, 0.2092], ["Pt", "4c", 0.1594, 0.25, 0.5684], ["Al", "4c", 0.1893, 0.25, 0.8962]], "relaxed_in": "r²SCAN", "starting_structure": "a calculated one from the Materials Project", "slab": {"atoms": 24, "thickness_A": 15.9, "surface_cell": {"a": 4.07, "b": 5.42, "gamma": 90.0}}}, "values": {"surface_energy_J_per_m2": 1.79, "work_function_eV": 4.83, "tensile_surface_stress_averaged_over_directions_N_per_m": 1.6, "outer_atoms_move_out_from_slab_middle_A": {"Pt": -0.24}}, "ground_state": {"method": "r²SCAN", "program": "dft", "energy_above_hull_meV_per_atom": 0, "magnetic_order": "none"}, "run_times": {"this_property": ["The learned potential PET-OMat, first guess at the structure, which DFT may not use (12 atoms): 12 s on 4 vCPUs (AMD EPYC).", "The learned potential PET-OMat, screening and relaxations of candidate slabs, 3 runs (at most 112 atoms): from 35 s (1 face) to 2.2 min (15 faces) on 16 vCPUs, summing to 3.4 min.", "r²SCAN relaxation in a fixed cell, 4 runs (cell with vacuum): from 49 s (24 atoms, 63 k-points, 4 steps) to 9.6 min (60 atoms, 20 k-points, 5 steps) on 16 vCPUs (AMD EPYC), summing to 14 min.", "r²SCAN single point, 7 runs: from 25 s (24 atoms, 140 k-points, cell with vacuum) to 3.6 min (60 atoms, 42 k-points, cell with vacuum) on 16 vCPUs (AMD EPYC), summing to 7.5 min.", "Together these used 6.6 vCPU-hours.", "These runs were for 4 cuts of its faces together."]}}